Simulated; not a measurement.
{"formula": "Li2ZrF6", "space_group": "P-31m", "property": "the optical frequencies, with the atoms that move in each", "method": {"name": "lattice dynamics at Γ, starting from the crystal as relaxed in revPBE+D3", "program": "our DFT code", "run_in": "revPBE+D3", "as_run": ["Our DFT code calculated the vibrations at Γ by perturbation theory in revPBE+D3, for the relaxed crystal."], "in_general": "The harmonic frequencies at the zone centre of the primitive cell are calculated in the ground state's own method and magnetic order, for a metal or an insulator. They leave out the longitudinal shift, anharmonicity and the rest of the zone, so they can't show that a crystal is stable. Against 15 or more crystals' measurements, r²SCAN's and HSE06's highest frequency was typically 2 or 3% off, more if soft. Our DFT code gives the force constants, or VASP the forces on displaced atoms, from which our own scripts take them. The scripts impose the crystal's symmetry and the acoustic sum rule, and find the modes."}, "notes": ["Our DFT code calculated the vibrations at Γ by perturbation theory in revPBE+D3, for the relaxed crystal."], "values": {"lowest_optical_vibration_at_Γ_in_cm⁻¹": 164, "highest_vibration_at_Γ_without_the_longitudinal_shift_in_cm⁻¹": 562}, "structure": {"cell": {"a": 5.031, "c": 4.689}, "sites": [["Li", "2c", "1/3", "2/3", 0], ["Zr", "1b", 0, 0, 0.5], ["F", "6k", 0.3276, 0, 0.2452]], "relaxed_in": "revPBE+D3", "starting_structure": "a measured one from the Crystallography Open Database"}, "notes_on_the_results": {"notes": ["Optical vibrations at Γ in cm⁻¹, each with the element that has the largest share of its kinetic energy: 164 (67% F), 165 (×2, 100% F), 177 (×2, 76% F), 198 (83% F), 233 (×2, 93% F), 242 (×2, 100% F), 246 (83% Li), 264 (100% F), 285 (×2, 90% Li), 298 (100% F), 304 (73% Li), 359 (×2, 87% Li), 432 (×2, 71% F), 463 (×2, 88% F), 476 (54% F), 562 (100% F). In a polar crystal these are the transverse frequencies.", "Each element's frequency in cm⁻¹, if one of its atoms moved in every primitive cell, all in step, with the other atoms held, as a root mean square over sites and directions: Li 316, Zr 256 and F 306. The root mean square of all the frequencies at Γ, with the three acoustic ones as zero, is 303 cm⁻¹."]}, "run_times": {"this_calculation": ["Our DFT code, revPBE+D3 DFPT Γ-point phonons with their ground state (9 atoms, 96 k-points): 10 s on 4 vCPUs (AMD EPYC)."]}}